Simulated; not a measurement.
{"formula": "PbMgBr4", "space_group": "P2/m", "property": "electric field gradients and quadrupole couplings", "method": {"name": "r²SCAN+rVV10", "program": "dft", "known_error": "In our tests on 74 crystals, 83 quadrupole couplings of various elements lay typically 10% from the measured ones, and within 25% four times in five, though small ones can be far off."}, "notes": ["The gradients are for atoms at rest. Vzz is the tensor's principal value of largest size. A coupling is the size of eQVzz/h, for the isotope's tabulated quadrupole moment Q (Stone, IAEA, INDC(NDS)-0833, 2021). A site's number counts its element's sites in the structure's order.", "Spin–orbit coupling is left out, which can move the gradients at and beside Pb. In our tests it moved some heavy elements' by next to nothing, and Bi's in Bi₂Se₃ by over half.", "We haven't compared a gradient at Pb with measurement, so the known error doesn't cover it.", "The remaining notes are on the crystal's structure and ground state.", "Without spin–orbit coupling, the gap in r²SCAN+rVV10 of a halide of Tl or Pb is typically about 10% too narrow.", "With spin–orbit coupling a gap in r²SCAN+rVV10 is usually too narrow, so it needn't be nearer the real one than the gap without."], "values": {"sites": {"Pb": {"Vzz_1e21_V_per_m2": -8.23, "asymmetry": 0.68}, "Mg": {"Vzz_1e21_V_per_m2": 0.27, "asymmetry": 0.31, "isotope": "25Mg", "quadrupole_coupling_size_MHz": 1.3, "highest_NQR_line_MHz": 0.382}, "Br1": {"Vzz_1e21_V_per_m2": -7.19, "asymmetry": 0.38, "Vzz_axis": "along a", "isotope": "79Br", "quadrupole_coupling_size_MHz": 53.7, "highest_NQR_line_MHz": 27.5}, "Br2": {"Vzz_1e21_V_per_m2": 6.2, "asymmetry": 0.43, "Vzz_axis": "at 58° to its shortest bond (to Mg)", "isotope": "79Br", "quadrupole_coupling_size_MHz": 46.2, "highest_NQR_line_MHz": 23.8}}}, "structure": {"cell": {"a": 6.259, "b": 4.022, "c": 7.349, "beta": 92.25}, "sites": [["Pb", "1a", 0, 0, 0], ["Mg", "1f", 0, 0.5, 0.5], ["Br", "2m", 0.2384, 0, 0.364], ["Br", "2n", 0.2627, 0.5, 0.8004]], "relaxed_in": "r²SCAN+rVV10", "starting_structure": "a calculated one from the Alexandria database"}, "ground_state": {"method": "r²SCAN+rVV10", "program": "dft", "energy_above_hull_meV_per_atom": 48, "magnetic_order": "none"}, "notes_on_the_results": {"notes": ["By Löwdin's projections, Br1's p orbital along the axis of Vzz holds 1.90 electrons, and the two across it 1.84 each on average; Br2's p orbital along the axis of Vzz holds 1.78 electrons, and the two across it 1.85 each on average. These counts move charge from anions to cations, so they compare only between sites with like neighbours, and to about 0.03 electron. In our tests an imbalance of under 0.2 electron followed the gradient poorly."]}, "run_times": {"this_property": ["r²SCAN+rVV10 single point with electric field gradients (6 atoms, 210 k-points): 28 s on 4 vCPUs (Intel Xeon).", "r²SCAN+rVV10 single point (6 atoms, 210 k-points): 21 s on 4 vCPUs (Intel Xeon).", "Together these used 3.3 vCPU-minutes."]}}